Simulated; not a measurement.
{"formula": "LaScGe", "space_group": "P4/nmm", "property": "optical response and colour of a metal", "method": {"name": "r²SCAN", "program": "dft", "known_error": "In our tests on 21 metals, its reflectance near 633 nm missed the measured one by 4 percentage points in the median, but by 19 to 28 in copper, TiN and AuAl₂, and in an earlier test by 38 in VN."}, "notes": ["The spectrum is that of independent particles, without local fields or spin–orbit coupling. The free electrons' damping isn't calculated, but taken as 0.1 eV. The transitions between bands are smeared by 0.1 eV, and their lifetimes, which would smooth peaks and dips, are left out.", "A reflectance is a flat surface's at normal incidence, and the colour is that of its mirror reflection in daylight. They and ε are means over polarisations. The film is free-standing and has that mean ε, and the sunlight is AM1.5G. The sphere is far smaller than the wavelength, and a value for a range is a mean over photon energy.", "These are the figures of the magnetic order that is given, and can change much with that order. The plasma energy and colour can be far off if the moments are false. r²SCAN misplaces the f levels of La, so the transitions from or to them are unreliable.", "The lowest plasmon is taken as the first energy at which ε₁ rises through zero with an ε₂ under 2, or under 5 if that zero is sharp. The strongest peak of energy loss can lie far higher. Over 8 eV ε₁ often grazes zero, so the plasmon can be many eV wide, and another zero could have counted. Its energy hasn't been tested against measurement.", "The remaining notes are on the crystal's structure and ground state.", "r²SCAN can give a metal moments that are too large, or that the real one lacks, and can choose the wrong order."], "caution": "The crystal's structure or ground state is in some doubt; see the notes after the results.", "structure": {"origin_choice": 2, "cell": {"a": 4.399, "c": 8.054}, "sites": [["La", "2c", 0.25, 0.25, 0.3582], ["Sc", "2a", 0.75, 0.25, 0], ["Ge", "2c", 0.25, 0.25, 0.7698]], "relaxed_in": "r²SCAN", "starting_structure": "a calculated one from the Alexandria database"}, "values": {"unscreened_plasma_energy_of_free_electrons_eV": 2.31, "polarisation_of_plasmon_and_onset": "none, as they are those of the mean ε", "lowest_plasmon_eV": 13.53, "interband_onset_eV": null, "reflectance_percent": {"450 nm": 47, "550 nm": 48, "633 nm": 45, "650 nm": 45}, "permittivity_at_633_nm": {"ε1": 12, "ε2": 16}, "interband_ε2": {"0.5 eV": 15, "0.75 eV": 17, "1 eV": 17, "1.25 eV": 13, "1.5 eV": 13, "2 eV": 17, "3 eV": 12, "5 eV": 7.6}, "colour_CIELAB": {"L*": 75, "a*": -3, "b*": 1, "C*": 3}, "sunlight_absorbed_by_an_opaque_piece_percent": 55, "daylight_through_a_10_nm_film_percent": 24, "width_of_hyperbolic_range_eV": 0.0, "absorption_of_a_small_sphere_in_water_um2_per_um3": {"400 to 700 nm": 13, "700 to 1350 nm": 5.2}, "mean_interband_ε2_from_800_to_2500_nm": 15}, "ground_state": {"method": "r²SCAN", "program": "dft", "energy_above_hull_meV_per_atom": 9, "magnetic_order": "ferromagnetic"}, "notes_on_the_results": {"notes": ["The mean ε₁ first rises through zero at 0.51 eV, but with an ε₂ of 18 that is too damped to count as a plasmon. The lowest zero that is sharp, or has little loss, is the plasmon at 13.53 eV.", "Up to 8 eV, the mean ε₂ of the transitions between bands has local peaks of 19 at 0.9 eV and 19 at 2.2 eV. It is already over 1 at 0.3 eV, the lowest energy that is looked at, so no onset is given. A clear window, in which it stays under 1 just above the plasmon, is looked for only where the plasmon lies under 5 eV.", "At 633 nm, depending on the polarisation, it reflects 44% across c and 48% along c, a contrast of 3 points by the unrounded values.", "The absorption of a small sphere of it in water has no strong, clear peak between 0.5 and 5 eV, but rises to 54 μm² per μm³ by 5 eV. The sphere's plasmon needs ε₁ near −3.5 and a small ε₂.", "From 2.59 eV to 3.15 eV, ε₁ is negative for one polarisation and positive for another, and that is the widest of several such stretches. But to count as hyperbolic it has to be larger in size than ε₂ in both, and no such range is 0.05 eV wide. Within that stretch it comes nearest at 2.88 eV, where ε is 3.3 + 14i across c and −2.5 + 12i along c.", "The remaining notes are on the crystal's structure and ground state.", "The crystal lies 9 meV per atom above another structure of this formula, one from the Materials Project in space group I4/mmm."]}, "run_times": {"this_property": ["r²SCAN single point with independent-particle optics (6 atoms, 576 k-points, 118 bands, k·p interpolation between the k-points, spin-polarised): 2.6 min on 4 vCPUs (AMD EPYC)."]}}